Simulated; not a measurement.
{"formula": "AgZn2Ga8", "space_group": "P-1", "property": "electric field gradients and quadrupole couplings", "method": {"name": "r²SCAN", "program": "dft", "known_error": "In our tests on 74 crystals, 83 quadrupole couplings of various elements lay typically 10% from the measured ones, and within 25% four times in five, though small ones can be far off."}, "notes": ["The gradients are for atoms at rest. Vzz is the tensor's principal value of largest size. A coupling is the size of eQVzz/h, for the isotope's tabulated quadrupole moment Q (Stone, IAEA, INDC(NDS)-0833, 2021). A site's number counts its element's sites in the structure's order."], "caution": "Some of these results are doubtful; see the notes after them.", "structure": {"cell": {"a": 4.115, "b": 6.203, "c": 8.334, "alpha": 108.34, "beta": 96.01, "gamma": 102.86}, "sites": [["Ag", "1a", 0, 0, 0], ["Zn", "2i", 0.3002, 0.1565, 0.5189], ["Ga", "2i", 0.0722, 0.7374, 0.2277], ["Ga", "2i", 0.3003, 0.4095, 0.3208], ["Ga", "2i", 0.2968, 0.9062, 0.7205], ["Ga", "2i", 0.395, 0.6722, 0.9566]], "relaxed_in": "r²SCAN", "starting_structure": "a calculated one from the Alexandria database"}, "values": {"sites": {"Ag": {"Vzz_1e21_V_per_m2": -3.37, "asymmetry": 1.0}, "Zn": {"Vzz_1e21_V_per_m2": -2.32, "asymmetry": 0.27, "isotope": "67Zn", "quadrupole_coupling_size_MHz": 6.84, "highest_NQR_line_MHz": 2.02}, "Ga1": {"Vzz_1e21_V_per_m2": 2.92, "asymmetry": 0.16, "Vzz_axis": "towards a neighbouring Zn", "isotope": "69Ga", "quadrupole_coupling_size_MHz": 12.1, "highest_NQR_line_MHz": 6.06}, "Ga2": {"Vzz_1e21_V_per_m2": -4.48, "asymmetry": 0.34, "Vzz_axis": "at 23° to its shortest bond (to Zn)", "isotope": "69Ga", "quadrupole_coupling_size_MHz": 18.5, "highest_NQR_line_MHz": 9.43}, "Ga3": {"Vzz_1e21_V_per_m2": -4.6, "asymmetry": 0.74, "Vzz_axis": "at 40° to its shortest bond (to Zn)", "isotope": "69Ga", "quadrupole_coupling_size_MHz": 19.0, "highest_NQR_line_MHz": 10.3}, "Ga4": {"Vzz_1e21_V_per_m2": 4.57, "asymmetry": 0.58, "Vzz_axis": "at 61° to its shortest bond (to Ga)", "isotope": "69Ga", "quadrupole_coupling_size_MHz": 18.9, "highest_NQR_line_MHz": 9.97}}}, "ground_state": {"method": "r²SCAN", "program": "dft", "energy_above_hull_meV_per_atom": 99, "magnetic_order": "none"}, "notes_on_the_results": {"notes": ["At Ga1, a coarser mesh of k-points changes the gradient by 5%.", "By Löwdin's projections, Ga2's p orbital along the axis of Vzz holds 0.81 electrons, and the two across it 0.65 each on average; Ga3's p orbital along the axis of Vzz holds 0.87 electrons, and the two across it 0.71 each on average; Ga4's p orbital along the axis of Vzz holds 0.58 electrons, and the two across it 0.68 each on average. These counts move charge from anions to cations, so they compare only between sites with like neighbours, and to about 0.03 electron. In our tests an imbalance of under 0.2 electron followed the gradient poorly.", "At Ag and Zn, a coarser mesh of k-points may change the gradient by up to a quarter, or by 0.04 × 10²¹ V/m² where it is small.", "Where the asymmetry is near 1, Vzz's sign and axis say little.", "The remaining notes are on the crystal's structure and ground state.", "The crystal's relaxation moved far from the starting structure.", "Started from a learned potential's guess instead, DFT relaxes the crystal into another form, with space group P-1 and 18.10 Å³ per atom, which is 10 meV per atom lower, and which the energy above the hull doesn't count."]}, "run_times": {"this_property": ["r²SCAN single point with electric field gradients, 2 runs (11 atoms): 24 s (480 k-points) and 45 s (1,040 k-points) on 16 vCPUs (AMD EPYC).", "r²SCAN single point (11 atoms, 480 k-points): 32 s on 16 vCPUs (AMD EPYC).", "Together these used 27 vCPU-minutes."]}}